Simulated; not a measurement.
{"title": "H₂(g) + Cl* → H* + HCl(g), at a surface Ga atom on GaAs(111)A-2×2", "sort": "exchange with a surface group", "process": "epitaxy on GaAs from the vapour, or its doping, pretreatment or contamination", "equation": "H₂(g) + Cl* → H* + HCl(g)", "surface": "GaAs(111)A-2×2: one Ga vacancy in each 2×2 unit. It is clean but for the reacting site. The site is two bonded surface atoms (Ga and As), of which the first bears Cl and the second H. The step takes place at the first of those two atoms. In the equation, * marks a group on the surface.", "molecules": ["hydrogen"], "series": [{"series": "exchange with a surface group, as the reaction changes (crystal: GaAs; face: (111)A-2×2; cover of the other sites: none; other atom's group: H; at a surface Ga atom)", "what_changes": "the reaction", "here": "H₂(g) + Cl* → H* + HCl(g)"}, {"series": "exchange with a surface group, as the face changes (reaction: H₂(g) + Cl* → H* + HCl(g); crystal: GaAs; cover of the other sites: none; other atom's group: H; at a surface Ga atom)", "what_changes": "the face", "here": "(111)A-2×2"}, {"series": "exchange with a surface group, as the crystal changes (reaction: H₂(g) + Cl* → H* + HCl(g); face: (111)A-2×2; cover of the other sites: none; other atom's group: H)", "what_changes": "the crystal", "here": "GaAs, at a surface Ga atom"}], "method": {"slab": "The slab has 8 atomic layers, and was built at the bulk's r²SCAN+rVV10 lattice constants. Its lowest two layers are held, as is the underside's ending of H on three dangling bonds in four. The top's reconstruction and cover were chosen, and weren't tested against others. For this record DFT relaxed all but the 33 held atoms of the slab's 104 (Ga₄₅As₄₈H₁₀Cl), in a periodic cell of 13.83 by 13.83 Å at 60° (1.66 nm²) that is 27.5 Å high.", "dft": "Plane-wave PAW DFT in our DFT code, with a cutoff of 510 eV (around which the plane waves fade out), a 2×2 mesh of k-points shifted from Γ by 0.5 and 0.5 of a step, Gaussian smearing of 0.02 eV and a dipole correction. Each gas is one molecule in a box, at the same cutoff. Structures were converged on r²SCAN+rVV10's own forces, to 0.03 eV/Å unless a doubt says otherwise, by our optimiser, in which a learned potential only chooses the next point. Each energy is then a single point with a search for lower electronic states, magnetic ones included. The values in HSE06-D3(BJ), rev-vdW-DF2, RPBE and ωB97M-V are such single points on r²SCAN+rVV10's structures, and not those methods' own minima or saddles. RPBE has no dispersion term, so can put a state that dispersion binds, as it does a large adsorbed molecule, far too high.", "search": "Paths were searched with the potential PET-MAD (PET-MAD-S 1.6, learned from r²SCAN without spin), with D3(BJ) added. From 1 choice of reacting atoms it relaxed 104 poses with the bonds half made, tried to climb from 10 of them to saddles, and drove the bonds from 10 other starts, and found 4 paths, repeats included. 2 of the lowest paths were then tried in DFT. The record gives one that runs downhill from the gas if there is one, and otherwise the lowest, preferring those without side reactions. Each saddle has a negative curvature in DFT, and was followed down on both sides. A lower path, or another reaction altogether, may exist. Any barrier between the gas and the path's start wasn't searched for in DFT.", "zero_point_terms": "They are harmonic, from the vibrations of 8 atoms at and around the reacting bonds, with all the others held. Each is for r²SCAN+rVV10's own states, and needn't suit a method whose value is between others.", "warnings": "The optimiser's points go through the program's interface for dynamics, which can warn of a trajectory's energy whenever the search jumps to an unrelated structure. A real change of electronic state at a given structure shows against its single point, and is then listed as a doubt."}, "known_errors": ["This sort of step hasn't been checked against measurements. Where 17 of our saddles' energies from the gas were set against experiments, mostly for small molecules on silicon and metals, r²SCAN+rVV10 was off by 0.38 eV on average (70% of their mean size), and too low in 16. On the same structures the error was 0.30 eV (55%) in rev-vdW-DF2, 0.28 eV (51%) in RPBE.", "In 94 random steps of this kind, a second search with two to four times the tries found a path more than 0.1 eV lower, or one with no barrier, in 6, where barriers averaged 1.0 eV. Six slower ones hadn't ended, and neither search can find a mechanism that wasn't among its routes.", "On our structures, mostly of non-metals, VASP's single points repeated 133 of r²SCAN+rVV10's barriers to 0.008 eV on average (1% of their mean size), and 159 reaction energies to 0.012 eV (1%). A finer k-mesh moved such values by under 0.01 eV on average (under 1%), and by 0.17 eV at most.", "Energies are electronic ones, extrapolated to no smearing, with no zero-point, thermal or entropy terms and no spin–orbit coupling. They hold for this slab and coverage, and the slab's size wasn't varied for this case."], "reacting_bonds": {"site_and_mechanism": "the molecule's H atom bonds to the surface group's Cl atom, and the rest of the molecule stays on the surface", "bonds_to_form": ["H106–Cl104"], "bonds_to_break": ["H105–H106"], "pairs_that_the_search_drew_together": ["H105–Ga4"], "bonds_free_to_break_or_stay": ["Ga4–Cl104"]}, "outcome": "Two saddles were found on the path. The path's largest rise is from the path's start to the products apart.", "values": [{"quantity": "barrier", "definition": "The energy of saddle 1 less that of the path's start. It's the path's largest rise from a minimum to a later saddle. In rev-vdW-DF2, RPBE and ωB97M-V, another of the path's saddles or minima gives a larger value, which is the one given.", "eV": {"r²SCAN+rVV10": 0.95, "HSE06-D3(BJ)": 0.98, "rev-vdW-DF2": 0.94, "RPBE": 1.05, "ωB97M-V": 1.16}, "agreement": "The slab's 4 methods with dispersion span 0.22 eV, or 23% of r²SCAN+rVV10's value.", "zero_point_term_to_add_eV": {"r²SCAN+rVV10": -0.03}}, {"quantity": "saddle's energy from the gas", "definition": "The energy of saddle 1 less that of the reactants apart. It's negative where the saddle lies below the gas's level. In rev-vdW-DF2, RPBE and ωB97M-V, another of the path's saddles or minima gives a larger value, which is the one given.", "eV": {"r²SCAN+rVV10": 0.87, "HSE06-D3(BJ)": 0.87, "rev-vdW-DF2": 0.88, "RPBE": 1.08, "ωB97M-V": 1.06}, "agreement": "The slab's 4 methods with dispersion agree on the sign, and span 0.19 eV, or 22% of r²SCAN+rVV10's value. RPBE, without dispersion, has the same sign as r²SCAN+rVV10.", "zero_point_term_to_add_eV": {"r²SCAN+rVV10": 0.04}}, {"quantity": "reverse barrier, out of an earlier well", "definition": "The energy of saddle 1 less that of intermediate 1. It's the largest such rise on the way back from the path's end. Intermediate 1 comes before the step's own change is complete, and from the path's end back to it the largest rise is only 0.03 eV in r²SCAN+rVV10.", "eV": {"r²SCAN+rVV10": 0.63, "HSE06-D3(BJ)": 0.64, "rev-vdW-DF2": 0.49, "RPBE": 0.54, "ωB97M-V": 0.68}, "agreement": "The slab's 4 methods with dispersion span 0.19 eV, or 30% of r²SCAN+rVV10's value.", "zero_point_term_to_add_eV": {"r²SCAN+rVV10": -0.02}}, {"quantity": "largest rise", "definition": "Each method's own largest rise from one state to a later one, between the reactants and the products, among the states that it calculated. In r²SCAN+rVV10 it's from the path's start to the products apart.", "eV": {"r²SCAN+rVV10": 1.29, "HSE06-D3(BJ)": 1.3, "rev-vdW-DF2": 1.24, "RPBE": 1.08, "ωB97M-V": 1.27}, "agreement": "The slab's 4 methods with dispersion span 0.06 eV, or 5% of r²SCAN+rVV10's value.", "zero_point_term_to_add_eV": {"r²SCAN+rVV10": 0.0}}, {"quantity": "adsorption energy", "definition": "The energy of the path's start less that of the reactants apart. It's negative where the gas binds, before it reacts. Only places near the reacting sites were searched.", "eV": {"r²SCAN+rVV10": -0.08, "HSE06-D3(BJ)": -0.11, "rev-vdW-DF2": -0.07, "RPBE": 0.03, "ωB97M-V": -0.11}, "agreement": "The slab's 4 methods with dispersion agree on the sign, and span 0.04 eV.", "zero_point_term_to_add_eV": {"r²SCAN+rVV10": 0.06}}, {"quantity": "reaction energy", "definition": "The energy of the products apart less that of the reactants apart. It's negative where the step releases energy. The surface after was relaxed from this path's end, and may not be in its lowest form.", "eV": {"r²SCAN+rVV10": 1.21, "HSE06-D3(BJ)": 1.19, "rev-vdW-DF2": 1.18, "RPBE": 1.02, "ωB97M-V": 1.16}, "agreement": "The slab's 4 methods with dispersion agree on the sign, and span 0.05 eV, or 4% of r²SCAN+rVV10's value. RPBE, without dispersion, has the same sign as r²SCAN+rVV10.", "zero_point_term_to_add_eV": {"r²SCAN+rVV10": 0.07}}, {"quantity": "reaction energy before anything leaves", "definition": "The energy of the path's end less that of the reactants apart.", "eV": {"r²SCAN+rVV10": 0.83, "HSE06-D3(BJ)": 0.79, "rev-vdW-DF2": 0.84, "RPBE": 1.0, "ωB97M-V": 0.84}, "agreement": "The slab's 4 methods with dispersion agree on the sign, and span 0.05 eV, or 6% of r²SCAN+rVV10's value. RPBE, without dispersion, has the same sign as r²SCAN+rVV10.", "zero_point_term_to_add_eV": {"r²SCAN+rVV10": 0.1}}, {"quantity": "desorption energy of what leaves", "definition": "The energy of the products apart less that of the path's end. It includes the surface's relaxation afterwards, and no barrier to it was searched for.", "eV": {"r²SCAN+rVV10": 0.37, "HSE06-D3(BJ)": 0.4, "rev-vdW-DF2": 0.33, "RPBE": 0.03, "ωB97M-V": 0.32}, "agreement": "The slab's 4 methods with dispersion agree on the sign, and span 0.08 eV, or 22% of r²SCAN+rVV10's value.", "zero_point_term_to_add_eV": {"r²SCAN+rVV10": -0.03}}], "rate_constants": {"about": "log₁₀ of rates in s⁻¹ over one saddle at one site, by harmonic transition-state theory. Each takes its method's energies, and r²SCAN+rVV10's quantum vibrations of the atoms that the zero-point terms cover, with those under 50 cm⁻¹ raised to that. The spread is that of the methods with dispersion. It isn't the whole error, since tunnelling, other paths, anharmonic motion and the other atoms' entropy are left out. None is given where a barrier is too low for the theory, or from a molecule that the method binds by under 3kT. They haven't been checked against measurements, and aren't rates of growth or etching.", "tables": [{"of": "From the gas over saddle 1. It's for a free site and an ideal gas at 1 Torr, and holds while adsorbed molecules mostly desorb again. None is given where they would mostly fill the site. In rev-vdW-DF2, RPBE and ωB97M-V another saddle or minimum gives a larger rise, so there the step is probably slower. The products lie above this saddle, so the whole step can be far slower.", "rates": [{"celsius": 400, "log10_per_second": {"r²SCAN+rVV10": -1.3, "HSE06-D3(BJ)": -1.3, "rev-vdW-DF2": -0.1, "RPBE": -1.4, "ωB97M-V": -1.8}, "spread_in_decades": 1.7}, {"celsius": 550, "log10_per_second": {"r²SCAN+rVV10": 0.0, "HSE06-D3(BJ)": 0.0, "rev-vdW-DF2": 1.0, "RPBE": -0.1, "ωB97M-V": -0.4}, "spread_in_decades": 1.4}, {"celsius": 700, "log10_per_second": {"r²SCAN+rVV10": 0.9, "HSE06-D3(BJ)": 0.9, "rev-vdW-DF2": 1.7, "RPBE": 0.8, "ωB97M-V": 0.6}, "spread_in_decades": 1.1}]}, {"of": "Backwards from intermediate 1 over saddle 1.", "rates": [{"celsius": 400, "log10_per_second": {"r²SCAN+rVV10": 8.0, "HSE06-D3(BJ)": 7.9, "rev-vdW-DF2": 9.0, "RPBE": 8.6, "ωB97M-V": 7.6}, "spread_in_decades": 1.4}, {"celsius": 550, "log10_per_second": {"r²SCAN+rVV10": 8.8, "HSE06-D3(BJ)": 8.7, "rev-vdW-DF2": 9.7, "RPBE": 9.4, "ωB97M-V": 8.5}, "spread_in_decades": 1.2}, {"celsius": 700, "log10_per_second": {"r²SCAN+rVV10": 9.4, "HSE06-D3(BJ)": 9.3, "rev-vdW-DF2": 10.1, "RPBE": 9.9, "ωB97M-V": 9.2}, "spread_in_decades": 0.9}]}]}, "states": {"about": "All of these are r²SCAN+rVV10's, unless a key names another method. An atom's number is its place in the cell, and a bonded neighbour is any atom within about 1.3 times the sum of the covalent radii, which at a saddle can be a mere contact. Energies count from the surface before the step, with any arriving gas far away. An imaginary wavenumber is from DFT's curvature along a direction that the optimiser's model gave, so its size is a lower limit. Stiff vibrations are the harmonic ones above 1300 cm⁻¹, of the atoms around the reacting bonds alone. A slab's gap and edges are those of the whole thin slab at its k-points, surface states and underside included, so they aren't the material's own. Those points omit Γ, so they can overstate even the slab's gap, and serve only to compare states. Where a molecule has no bound empty level, its LUMO is a state of its box. The dipole is the whole cell's, and is positive where its positive end is on top.", "in_order": [{"state": "the surface before the step", "is": "a minimum", "lengths_Å": {"Ga4–Cl104": 2.19}, "stiff_vibrations_per_cm": [2164], "bonded_neighbours_Å": {"Ga4": "Cl104 2.19, As17 2.43, As13 2.47, As14 2.49", "Cl104": "Ga4 2.19"}, "bader_charges_e": {"Ga4": 0.98, "Cl104": -0.64}, "gap_eV": {"r²SCAN+rVV10": 1.35, "HSE06-D3(BJ)": 1.72}, "band_edges_from_the_vacuum_eV": {"r²SCAN+rVV10": {"highest_filled": -5.03, "lowest_empty": -3.68}, "HSE06-D3(BJ)": {"highest_filled": -5.17, "lowest_empty": -3.45}}, "dipole_e_Å": -0.41}, {"state": "the arriving gas", "is": "a molecule of H₂", "lengths_Å": {"H105–H106": 0.74}, "stiff_vibrations_per_cm": [4431], "bonded_neighbours_Å": {"H105": "H106 0.74", "H106": "H105 0.74"}, "bader_charges_e": {"H105": 0.0, "H106": 0.0}, "homo_lumo_gap_eV": {"r²SCAN+rVV10": 10.91, "HSE06-D3(BJ)": 11.48}}, {"state": "the path's start", "is": "a minimum", "energy_eV": -0.08, "lengths_Å": {"H106–Cl104": 3.24, "H105–H106": 0.75, "H105–Ga4": 4.68, "Ga4–Cl104": 2.2}, "stiff_vibrations_per_cm": [2165, 4346], "bonded_neighbours_Å": {"Ga4": "Cl104 2.20, As17 2.43, As13 2.47, As14 2.49", "Cl104": "Ga4 2.20", "H105": "H106 0.75", "H106": "H105 0.75"}, "bader_charges_e": {"Ga4": 0.98, "Cl104": -0.64, "H105": -0.03, "H106": 0.02, "sum over the atoms from the gas": 0.0}, "gap_eV": {"r²SCAN+rVV10": 1.36, "HSE06-D3(BJ)": 1.73}, "dipole_e_Å": -0.36}, {"state": "saddle 1", "is": "a saddle", "energy_eV": 0.87, "lengths_Å": {"H106–Cl104": 3.26, "H105–H106": 0.74, "H105–Ga4": 3.33, "Ga4–Cl104": 2.81}, "angles_deg": {"H105–H106–Cl104": 132, "Ga4–Cl104–H106": 66}, "imaginary_wavenumber_per_cm": 105, "stiff_vibrations_per_cm": [2131, 4380], "bonded_neighbours_Å": {"Ga4": "As14 2.40, As13 2.45, As17 2.46, Cl104 2.81", "Cl104": "Ga2 2.55, Ga4 2.81", "H105": "H106 0.74", "H106": "H105 0.74"}, "bader_charges_e": {"Ga4": 0.81, "Cl104": -0.67, "H105": -0.02, "H106": 0.01}, "gap_eV": {"r²SCAN+rVV10": 1.33, "HSE06-D3(BJ)": 1.69}, "dipole_e_Å": -0.28, "other_bonds_since_the_reactants": "Ga2–Cl104 formed"}, {"state": "intermediate 1", "is": "a minimum", "energy_eV": 0.24, "lengths_Å": {"H106–Cl104": 3.18, "H105–H106": 0.75, "H105–Ga4": 2.83, "Ga4–Cl104": 4.84}, "stiff_vibrations_per_cm": [2131, 4327], "bonded_neighbours_Å": {"Ga4": "As17 2.38, As14 2.40, As13 2.43", "Cl104": "Ga2 2.22", "H105": "H106 0.75", "H106": "H105 0.75"}, "bader_charges_e": {"Ga4": 0.71, "Cl104": -0.66, "H105": -0.03, "H106": 0.03}, "gap_eV": {"r²SCAN+rVV10": 1.33, "HSE06-D3(BJ)": 1.69}, "dipole_e_Å": -0.39, "other_bonds_since_the_reactants": "Ga2–Cl104 formed"}, {"state": "saddle 2", "is": "a saddle", "energy_eV": 0.86, "lengths_Å": {"H106–Cl104": 1.47, "H105–H106": 1.15, "H105–Ga4": 1.67, "Ga4–Cl104": 3.77}, "angles_deg": {"H105–H106–Cl104": 178, "Ga4–Cl104–H106": 21}, "imaginary_wavenumber_per_cm": 203, "stiff_vibrations_per_cm": [1665, 2140], "bonded_neighbours_Å": {"Ga4": "H105 1.67, As17 2.44, As14 2.45, As13 2.47", "Cl104": "H106 1.47, Ga2 2.67", "H105": "Ga4 1.67", "H106": "Cl104 1.47"}, "bader_charges_e": {"Ga4": 0.83, "Cl104": -0.48, "H105": -0.38, "H106": 0.34}, "gap_eV": {"r²SCAN+rVV10": 1.38, "HSE06-D3(BJ)": 1.74}, "dipole_e_Å": -0.12, "other_bonds_since_the_reactants": "Ga2–Cl104 formed"}, {"state": "the path's end", "is": "a minimum", "energy_eV": 0.83, "lengths_Å": {"H106–Cl104": 1.33, "H105–H106": 1.56, "H105–Ga4": 1.59, "Ga4–Cl104": 3.89}, "stiff_vibrations_per_cm": [1715, 2148, 2305], "bonded_neighbours_Å": {"Ga4": "H105 1.59, As17 2.44, As14 2.47, As13 2.47", "Cl104": "H106 1.33", "H105": "Ga4 1.59", "H106": "Cl104 1.33"}, "bader_charges_e": {"Ga4": 0.84, "Cl104": -0.4, "H105": -0.4, "H106": 0.34}, "gap_eV": {"r²SCAN+rVV10": 1.37, "HSE06-D3(BJ)": 1.73}, "dipole_e_Å": -0.12}, {"state": "the surface after the step", "is": "a minimum", "lengths_Å": {"H105–Ga4": 1.56}, "stiff_vibrations_per_cm": [1920, 2152], "bonded_neighbours_Å": {"Ga4": "H105 1.56, As17 2.44, As13 2.49, As14 2.50", "H105": "Ga4 1.56"}, "bader_charges_e": {"Ga4": 0.86, "H105": -0.37}, "gap_eV": {"r²SCAN+rVV10": 1.33, "HSE06-D3(BJ)": 1.7}, "band_edges_from_the_vacuum_eV": {"r²SCAN+rVV10": {"highest_filled": -4.65, "lowest_empty": -3.32}, "HSE06-D3(BJ)": {"highest_filled": -4.78, "lowest_empty": -3.08}}, "dipole_e_Å": -0.07}, {"state": "the leaving gas", "is": "a molecule of HCl", "lengths_Å": {"H106–Cl104": 1.28}, "stiff_vibrations_per_cm": [2969], "bonded_neighbours_Å": {"Cl104": "H106 1.28", "H106": "Cl104 1.28"}, "bader_charges_e": {"Cl104": -0.29, "H106": 0.29}, "homo_lumo_gap_eV": {"r²SCAN+rVV10": 7.77, "HSE06-D3(BJ)": 8.29}}]}, "structures": {"about": "Positions in Å of the reacting groups and the atoms that hold them, with the vacuum along +z. The slab is periodic in its plane, so two bonded atoms may be printed a cell apart. The minima and saddles are r²SCAN+rVV10's.", "the path's start": "Ga2 5.65 1.87 17.48; Ga4 9.24 4.15 18.05; As13 10.41 2.14 17.22; As14 6.88 4.00 17.29; As17 10.23 6.28 17.42; Cl104 9.22 3.86 20.23; H105 12.78 2.16 20.39; H106 12.04 2.26 20.37", "saddle 1": "Ga2 5.93 1.95 17.84; Ga4 9.03 4.03 17.80; As13 10.39 2.07 17.26; As14 6.77 4.09 16.99; As17 10.19 6.18 17.54; Cl104 7.51 2.64 19.71; H105 10.95 4.03 20.52; H106 10.49 3.48 20.72", "saddle 2": "Ga2 5.73 1.91 17.70; Ga4 9.14 4.10 17.99; As13 10.40 2.12 17.24; As14 6.85 4.03 17.13; As17 10.21 6.23 17.49; Cl104 6.57 2.43 20.18; H105 8.77 3.70 19.57; H106 7.80 3.13 19.81", "the path's end": "Ga2 5.69 1.89 17.58; Ga4 9.19 4.12 18.09; As13 10.40 2.14 17.24; As14 6.88 4.02 17.20; As17 10.22 6.24 17.46; Cl104 6.60 2.40 20.43; H105 8.98 3.84 19.64; H106 7.68 3.06 20.05"}, "run_times": ["relaxations with the learned potential PET-MAD and D3(BJ) (104 atoms): 33 s on 8 vCPUs (AMD EPYC).", "search for the step's paths with the learned potential PET-MAD and D3(BJ) (106 atoms): 2,339 s on 16 vCPUs (AMD EPYC).", "r²SCAN+rVV10 relaxation in our DFT code, with the learned potential PET-MAD choosing the steps, 5 runs (104 to 106 atoms): 92 to 349 s each on 16 vCPUs (AMD EPYC, Intel Xeon).", "r²SCAN+rVV10 single point in our DFT code, with a search for lower electronic states, 10 runs (104 to 106 atoms): 245 to 430 s each on 16 vCPUs (AMD EPYC, Intel Xeon, Intel Xeon 6975P-C).", "r²SCAN+rVV10 relaxation of a molecule in our DFT code, with the learned potential PET-MAD choosing the steps, 2 runs (2 atoms): 15 to 31 s each on 8 vCPUs (AMD EPYC, Intel Xeon).", "r²SCAN+rVV10 single point of a molecule in our DFT code, with a search for lower electronic states, 2 runs (2 atoms): 18 to 26 s each on 8 vCPUs (AMD EPYC, AMD EPYC 9755).", "r²SCAN+rVV10 search for saddles and their ends in our DFT code, with the learned potential PET-MAD choosing the steps (106 atoms): 5,581 s on 16 vCPUs (Intel Xeon).", "rev-vdW-DF2 single point of a molecule in our DFT code, with a search for lower electronic states, 2 runs (2 atoms): 9 to 14 s each on 8 vCPUs (AMD EPYC, AMD EPYC 9755).", "RPBE single point of a molecule in our DFT code, with a search for lower electronic states, 2 runs (2 atoms): 6 s each on 8 vCPUs (AMD EPYC, AMD EPYC 9755).", "HSE06-D3(BJ) single point of a molecule in our DFT code, with a search for lower electronic states, 2 runs (2 atoms): 9 to 24 s each on 8 vCPUs (AMD EPYC, Intel Xeon).", "ωB97M-V single point of a molecule in our DFT code, with a search for lower electronic states, 2 runs (2 atoms): 22 to 60 s each on 8 vCPUs (AMD EPYC, Intel Xeon).", "rev-vdW-DF2 single point in our DFT code, with a search for lower electronic states, 2 runs (104 to 106 atoms): 163 to 354 s each on 16 vCPUs (AMD EPYC, Intel Xeon).", "RPBE single point in our DFT code, with a search for lower electronic states, 2 runs (104 to 106 atoms): 257 to 290 s each on 16 vCPUs (AMD EPYC, Intel Xeon).", "HSE06-D3(BJ) single point in our DFT code, with a search for lower electronic states (104 atoms): 1,537 s on 32 vCPUs (Intel Xeon).", "ωB97M-V single point in our DFT code, with a search for lower electronic states (104 atoms): 3,596 s on 32 vCPUs (Intel Xeon).", "rev-vdW-DF2 single points on 5 structures in our DFT code, with a search for lower electronic states (106 atoms): 1,794 s on 16 vCPUs (Intel Xeon).", "RPBE single points on 5 structures in our DFT code, with a search for lower electronic states (106 atoms): 917 s on 16 vCPUs (AMD EPYC).", "HSE06-D3(BJ) single points on 5 structures in our DFT code, with a search for lower electronic states (106 atoms): 165 s on one H100.", "ωB97M-V single points on 5 structures in our DFT code, with a search for lower electronic states (106 atoms): 515 s on one H100.", "r²SCAN+rVV10 force constants by finite differences in our DFT code, 7 runs (104 to 106 atoms): 900 to 2,214 s each on 16 vCPUs (AMD EPYC, AMD EPYC 9755, Intel Xeon).", "r²SCAN+rVV10 force constants by finite differences in our DFT code, 2 runs (2 atoms): 22 to 47 s each on 8 vCPUs (AMD EPYC, Intel Xeon).", "HSE06-D3(BJ) single point in our DFT code, with a search for lower electronic states (106 atoms): 35 s on one H100.", "ωB97M-V single point in our DFT code, with a search for lower electronic states (106 atoms): 105 s on one H100."]}